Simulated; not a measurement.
{"formula": "K2InCl4F", "space_group": "P4/mmm", "property": "refractive index and optical absorption", "method": {"name": "r²SCAN+rVV10 by independent particles, moved to HSE06's gap, without excitons, local fields, phonons or spin–orbit coupling", "program": "dft", "known_error": "In our tests on 54 crystals with direct gaps over 1.2 eV, it missed the refractive index measured below the gap by 3% on average, while Abbe numbers were about a quarter too high, and absorption near the edge was often only half the measured."}, "notes": ["The onsets rest on HSE06's gap, which is too narrow in such halides, and leave out excitons, which lower a real edge and so take back part of that error. In our tests on five, that gap lay from 1.5 eV under the measured edge of absorption to 0.3 above it.", "The remaining notes are on the crystal's structure and ground state.", "The gap of a halide in r²SCAN+rVV10 is typically 25 to 35% too narrow, by our tests."], "values": {"refractive_index_at_long_wavelengths": 1.61, "electronic_permittivity": 2.61, "refractive_index_at_589_nm": 1.63, "refractive_index_at_589_nm_by_polarisation": {"across c": 1.66, "along c": 1.59}, "birefringence_at_long_wavelengths": 0.066, "birefringence_at_589_nm": 0.072, "abbe_number": 45, "onset_of_direct_absorption_at_1_per_μm_eV": 5.33, "onset_above_band_gap_eV": 0.47, "onset_of_direct_absorption_at_10_per_μm_eV": 6.84, "direct_absorption_at_589_nm_per_μm": 0, "efficiency_of_an_ideal_solar_cell_0.5_μm_thick_by_direct_absorption_percent": 0.0}, "structure": {"cell": {"a": 7.132, "c": 4.225}, "sites": [["K", "2e", 0, 0.5, 0.5], ["In", "1a", 0, 0, 0], ["Cl", "4j", 0.2466, 0.2466, 0], ["F", "1b", 0, 0, 0.5]], "relaxed_in": "r²SCAN+rVV10", "starting_structure": "a calculated one, made by putting other elements into a structure from the Materials Project or the Crystallography Open Database and relaxing it with the learned potential PET-OMat"}, "ground_state": {"method": "r²SCAN+rVV10", "program": "dft", "energy_above_hull_meV_per_atom": 0, "magnetic_order": "none"}, "notes_on_the_results": {"notes": ["Every transition is moved up by 0.83 eV, which makes the least direct gap 4.91 eV, as in HSE06. The band gap in HSE06 is 4.86 eV, and without phonons nothing is absorbed between the two.", "The transition across r²SCAN+rVV10's least direct gap, at Γ, is forbidden or nearly so: its Kane energy 2|p|²/m is under 0.01 eV. The first transition at that point whose mean Kane energy is 1 eV or more lies 0.40 eV higher.", "Direct absorption that is under 1 per μm, but can still matter in a thick piece, begins at the least direct gap of 4.91 eV.", "Some polarisation reaches 1 per μm at 5.32 eV, and at 5.71 eV all of them do, a spread of 0.38 eV. By axis, it is first reached at 5.32 eV across c and 5.71 eV along c.", "Up to 12 eV, the mean ε₂, smoothed by 0.1 eV, has peaks of 1.2 at 7.6 eV, 3.6 at 9.5 eV, 3.8 at 10.4 eV and 3.9 at 11.4 eV."]}, "run_times": {"this_property": ["HSE06 single point with band energies (8 atoms, 45 k-points, bands at 3 k-points): 12 s on 16 vCPUs (Intel Xeon).", "r²SCAN+rVV10 single point with independent-particle optics (8 atoms, 72 k-points, 36-point k-mesh for the optics, 73 bands, k·p interpolation between the k-points): 40 s on 4 vCPUs (Intel Xeon).", "r²SCAN+rVV10 single point with independent-particle optics (8 atoms, 72 k-points, 1 k-point for the optics, 20 empty bands): 17 s on 4 vCPUs (Intel Xeon).", "Together these used 7.0 vCPU-minutes."]}}